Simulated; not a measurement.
{"formula": "CrPd5As", "space_group": "P4/mmm", "property": "electric field gradients and quadrupole couplings", "method": {"name": "r²SCAN", "program": "dft", "known_error": "In our tests on 74 crystals, none a known magnet or with a U, 83 quadrupole couplings lay typically 10% from the measured ones, but small ones can be far off, and in four salts with nearly degenerate d orbitals Fe's Mössbauer splittings were mostly 1.6 to 3 times too large."}, "notes": ["The gradients are for atoms at rest. Vzz is the tensor's principal value of largest size. A coupling is the size of eQVzz/h, for the isotope's tabulated quadrupole moment Q (Stone, IAEA, INDC(NDS)-0833, 2021). A site's number counts its element's sites in the structure's order.", "The gradients are those of the magnetic state, whose order, uneven filling of the orbitals or slight distortion can give a site a gradient or an asymmetry that the structure's symmetry forbids. Where it makes a site's atoms differ, the largest is given. An NQR line leaves out the hyperfine field of that order, which would split it.", "The remaining notes are on the crystal's structure and ground state.", "r²SCAN can give a metal moments that are too large, or that the real one lacks, and can choose the wrong order."], "caution": "Some of these results are doubtful; see the notes after them.", "values": {"sites": {"Cr": {"Vzz_1e21_V_per_m2": -0.58, "asymmetry": 0.0, "isotope": "53Cr", "quadrupole_coupling_size_MHz": 2.12, "highest_NQR_line_MHz": 1.06}, "Pd1": {"Vzz_1e21_V_per_m2": null}, "Pd2": {"Vzz_1e21_V_per_m2": null}, "As": {"Vzz_1e21_V_per_m2": 1.75, "asymmetry": 0.0, "Vzz_axis": "along c", "isotope": "75As", "quadrupole_coupling_size_MHz": 13.2, "highest_NQR_line_MHz": 6.6}}}, "structure": {"cell": {"a": 3.954, "c": 6.969}, "sites": [["Cr", "1a", 0, 0, 0], ["Pd", "1c", 0.5, 0.5, 0], ["Pd", "4i", 0, 0.5, 0.282], ["As", "1d", 0.5, 0.5, 0.5]], "relaxed_in": "r²SCAN", "starting_structure": "a calculated one from the Open Quantum Materials Database"}, "ground_state": {"method": "r²SCAN", "program": "dft", "energy_above_hull_meV_per_atom": 0, "magnetic_order": "antiferromagnetic"}, "notes_on_the_results": {"notes": ["In 10²¹ V/m², Vzz comes out as −3.25 (asymmetry 0.00) at Pd1 and +1.88 (asymmetry 0.77) at Pd2. That isn't given as a value, since it's what is left of large parts that cancel, on which our codes have disagreed.", "By Löwdin's projections, As's p orbital along the axis of Vzz holds 1.14 electrons, and the two across it 1.17 each on average. These counts move charge from anions to cations, so they compare only between sites with like neighbours, and to about 0.03 electron. In our tests an imbalance of under 0.2 electron followed the gradient poorly.", "At Cr, a coarser mesh of k-points may change the gradient by up to a quarter, or by 0.04 × 10²¹ V/m² where it is small."]}, "run_times": {"this_property": ["r²SCAN single point with electric field gradients, 2 runs (14 atoms, spin-polarised): 31 s (392 k-points) and 51 s (864 k-points) on 16 vCPUs (AMD EPYC).", "r²SCAN single point (14 atoms, 392 k-points, spin-polarised): 41 s on 16 vCPUs (AMD EPYC).", "Together these used 33 vCPU-minutes."]}}